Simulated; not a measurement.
{"film": "amorphous In₂O₃", "defect": "an oxygen vacancy", "method": "Plane-wave PAW DFT in VASP 6.6.1, with the potentials In_d, Ga_d_GW, Zn, O and H, at 450 eV, in a periodic amorphous cell of about 72 metal atoms, made self-consistent at the one k-point (¼, ¼, ¼). Each run begins with a rough one in PBEsol, which in a charged cell gives a BRMIX warning, as it starts from neutral atoms. Every run is a single point at a structure that r²SCAN relaxed in our DFT code, in a cell that a learned potential had quenched. A defect's structure is a minimum from a search about one site. It needn't be the lowest there, nor its charge the stable one. The cell has one defect for about 100 O, and a uniform background cancels any charge. Its O are matched to the perfect film's by the least movement, which also names any vacant site, and a distance from the defect is from the nearest of that site and its H. r²SCAN and LAK are meta-GGAs, and HSE06 is a screened hybrid. A shift is a core electron's binding energy, as XPS sees it, less its element's mean in the perfect cell. An initial-state shift has no hole, and is that of the depth of r²SCAN's 1s level, for the metals too. A shift with the hole comes from the cost in total energy of taking an electron from one atom's O 1s, In 3d, Ga 2p or Zn 2p shell and out of the cell, while the valence electrons relax, without spin, and the atoms and the other core electrons are held. That cost less the 1s level's depth is set against its mean over eight O, or two atoms of that metal, drawn at random from the perfect cell, and the difference is added to the initial-state shift. A defect's cell is aligned with the perfect one on the levels of the half of the atoms that lie furthest from the defect. The atoms described are any hydroxyl's O, the nearest metal to any H on metal and, where electrons are trapped, the nearby metal or pair of metals whose spheres gain most s electrons in r²SCAN. Beside an H, those must also match the metals that hold the electrons in our DFT code. If that leaves no O or no metal, the most changed one is added, which is that within 4 Å whose 1s level the defect moves most, up or down. In, Ga and Zn count as bonded to O within 2.65, 2.35 and 2.5 Å, and to H within 2.45, 2.2 and 2.25, and H to O within 1.3.", "film's_making": "The film is modelled by 7 cubic, periodic and stoichiometric cells of 180 atoms, with no surface and no hydrogen of their own. A learned potential cooled each from a melt, at 30 K/ps from 1,900 to 700 K, at no pressure. Most compositions were cooled more slowly, but those like this one then tend to crystallise. 5 more of this film's cells were dropped for beginning to crystallise. r²SCAN relaxed the cells to zero pressure, though a cube keeps a shear stress of about 1 GPa, and aged them: it put a vacancy (neutral, and +2) or a proton at each O, or a hydride beside each metal atom, relaxed, undid that and relaxed again, and kept any form that was over 0.04 eV lower with no O–O or metal–metal bond. A wider search can still find lower ones. A sputtered or ALD film isn't made so, and its structure may differ.", "known_errors": "An initial-state shift can have the wrong sign beside a defect: in our first 450 or so defects, r²SCAN's hole added 0.4 to 1.0 eV at a hydroxyl, and took 0.3 to 1.0 eV from a metal with trapped electrons, 0.2 ± 0.1 from a hydride's metal and 0.1 ± 0.2 from an O beside a vacancy. Beside a charged defect that was alone, with no free carriers, the shifts would be roughly 0.2 eV higher for each positive charge and lower for each negative one, which can be 100% of them, and that isn't added. The few drawn atoms leave the zero of the shifts with a hole unsure by about 0.04 eV, or 8% of a shift of 0.5 eV. In five defects' cells, a cutoff of 600 eV or four k-points moved r²SCAN's shifts by at most 0.01 eV, or 2% of their mean size. Between gases, such shifts were within about 5% of those of PySCF with all electrons, though each metal had only two or three gases. No larger cell was tried, and no second code has repeated a film.", "lab_check": "Against hydroxyls' measured O 1s shifts in eight crystalline hydroxides and oxyhydroxides, r²SCAN's were 14% (0.16 eV) off on average, mostly too small, which passes our bar of 25%. LAK's and HSE06's were 12% off. In amorphous InGaZnO₄, ZnGa₂O₄ and ZnAl₂O₄, seven separations of O 1s from a metal's line, less the same in that metal's own oxide, were 92% (0.23 eV) off in r²SCAN, which misses that bar, though the sources themselves scatter by 0.1 to 0.3 eV. The shifts of metal–metal bonds in GaSe and InSe had the right sign and were 33% too small, but are too few for a test. No shift at a vacancy or a hydride was checked.", "series": "XPS shifts: oxygen vacancies in amorphous In₂O₃", "cell": {"name": "cell 5, site 125", "atoms_with_no_defect": "In72 O108", "side_Å": 13.43, "film's_density_g/cm³": 6.77}, "charge": "0", "metals_about_the_vacant_site_in_the_perfect_film": "In4", "atoms_within_4_Å_of_the_defect_or_described_below,_by_their_numbers_in_this_cell,_xyz_in_Å": "the vacant site: 0.00 0.00 0.00; In 61: 1.79 0.09 -0.77; In 39: -0.74 1.96 -0.73; O 155: -2.28 0.47 -0.66; In 0: -1.90 -1.57 0.10; In 10: -0.61 0.18 2.46; O 142: -0.76 2.02 1.55; O 149: 2.31 1.00 1.02; O 77: 1.35 -1.63 -2.16; O 146: 2.41 -1.90 0.15; O 157: 0.53 -1.48 2.66; O 104: -1.69 -1.79 -2.13; O 129: -2.43 -0.98 2.08; O 105: -0.73 -3.25 0.48; In 27: 0.84 -3.21 -0.89; In 30: 1.40 2.61 1.91; O 90: 0.72 3.49 -0.13; O 139: 3.06 0.52 -2.39; In 52: 0.09 -1.38 -3.74", "about_this_form": ["In r²SCAN this form's highest filled level lies over the conduction edge or within 0.3 eV of it, so in a larger cell the band may take its electrons."], "atoms": [{"line": "O 1s of atom 155", "is": "the most changed O within 4 Å", "neighbours_(and_how_many_O_each_metal_has)": "In at 2.14 Å (5 O), In at 2.15 Å (6 O), In at 2.21 Å (5 O), In at 2.38 Å (6 O)", "from_the_defect_Å": 2.42, "in_the_perfect_film": "In at 2.10 Å (6 O), In at 2.11 Å (6 O), In at 2.23 Å (6 O), In at 2.32 Å (6 O)", "moved_from_there_Å": 0.31, "initial-state_shift_in_r²SCAN_eV": 0.04, "of_which_the_change_from_the_perfect_film_eV": 0.54, "shift_with_the_hole_eV": {"r²SCAN": -0.25, "LAK": -0.33, "HSE06": -0.33}}, {"line": "In 3d of atom 61", "is": "a metal with a share of the trapped electrons", "neighbours": "O at 2.07, 2.11, 2.26 and 2.28 Å; nearest metal In at 3.14 Å", "from_the_defect_Å": 1.95, "in_the_perfect_film": "O at 2.05, 2.11, 2.15, 2.17 and 2.26 Å; nearest metal In at 3.25 Å", "moved_from_there_Å": 0.41, "s_electrons_gained_in_r²SCAN": 0.1, "initial-state_shift_in_r²SCAN_eV": 0.18, "of_which_the_change_from_the_perfect_film_eV": 0.3, "shift_with_the_hole_eV": {"r²SCAN": -0.62, "LAK": -0.71, "HSE06": -0.72}}, {"line": "In 3d of atom 39", "is": "a metal with a share of the trapped electrons", "neighbours": "O at 2.14, 2.20, 2.20, 2.28 and 2.30 Å; nearest metal In at 3.14 Å", "from_the_defect_Å": 2.22, "in_the_perfect_film": "O at 2.11, 2.20, 2.20, 2.23, 2.25 and 2.35 Å; nearest metal In at 3.20 Å", "moved_from_there_Å": 0.19, "s_electrons_gained_in_r²SCAN": 0.07, "initial-state_shift_in_r²SCAN_eV": 0.22, "of_which_the_change_from_the_perfect_film_eV": 0.12, "shift_with_the_hole_eV": {"r²SCAN": -0.48, "LAK": -0.55, "HSE06": -0.58}}], "other_atoms_within_4_Å": {"columns": "the atom (and its neighbours), its distance from the defect in Å, its initial-state shift in r²SCAN, and the change in that from the perfect film, in eV", "rows": ["In 0 (5 O, was 6 O) 2.46 0.15 0.53", "In 10 (5 O, was 6 O) 2.54 0.18 0.42", "O 142 (In4) 2.66 0.17 0.33", "O 149 (In3) 2.71 -0.37 0.09", "O 77 (In4) 3.02 0.37 0.11", "O 146 (In4) 3.07 0.07 -0.08", "O 157 (In3) 3.09 0.03 0.29", "O 104 (In4) 3.26 0.02 0.08", "O 129 (In3) 3.34 -0.19 0.41", "O 105 (In3, was In4) 3.37 0.22 0.25", "In 27 (5 O) 3.43 0.22 0.03", "In 30 (6 O) 3.53 -0.01 -0.04", "O 90 (In4) 3.56 -0.07 -0.12", "O 139 (In3) 3.92 -0.19 0.02", "In 52 (5 O) 3.99 -0.18 0.05"]}, "initial-state_shifts_in_r²SCAN_of_the_cell's_107_O": {"mean_change_from_the_perfect_film_of_the_11_within_4_Å_eV": 0.18, "greatest_eV": {"here": 0.71, "at_the_same_sites_in_the_perfect_film": 0.71}, "number_over_+0.8_eV": {"here": 0, "at_the_same_sites_in_the_perfect_film": 0}}, "mean_seconds_for_one_hole_on_16_vCPUs,_with_the_last_two_starting_from_r²SCAN's_orbitals": {"the start in PBEsol": 254, "r²SCAN": 367, "LAK": 610, "HSE06": 2418}, "run_times": ["r²SCAN ground state, with core levels and field gradients, in VASP, 2 runs (179 to 180 atoms): 432 to 911 s each on 16 vCPUs (AMD EPYC, Intel Xeon).", "single points with a core hole in r²SCAN, then LAK, then HSE06, in VASP, 3 runs (179 atoms): 2,451 to 4,562 s each on 16 vCPUs (AMD EPYC, Intel Xeon).", "LAK ground state, with core levels and field gradients, in VASP (179 atoms): 815 s on 16 vCPUs (AMD EPYC).", "HSE06 ground state, with core levels and field gradients, in VASP (179 atoms): 3,023 s on 16 vCPUs (AMD EPYC)."]}